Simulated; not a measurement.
{"formula": "SrRu2Sb2", "space_group": "I4/mmm", "property": "plasma frequency and Fermi velocity", "method": {"name": "r²SCAN", "program": "The DFT code and BoltzTraP2 26.3.1", "known_error": "In our tests on 28 metals, its plasma frequencies missed the measured ones by 13% in the median and were mostly too high, most of all in the magnets Fe and FeSn, at 1.7 and 2.6 times the measured."}, "notes": ["BoltzTraP2 interpolated the bands from 180 irreducible k-points. The sums over the Fermi surface are at 300 K, without spin–orbit coupling. The plasma frequency is Drude's, unscreened. All electrons are taken to have one mean free path λ, which isn't calculated. Correlations that make electrons heavier are left out."], "structure": {"cell": {"a": 4.463, "c": 11.39}, "sites": [["Sr", "2a", 0, 0, 0], ["Ru", "4d", 0, 0.5, 0.25], ["Sb", "4e", 0, 0, 0.3631]], "relaxed_in": "r²SCAN", "starting_structure": "a calculated one from the Materials Project"}, "values": {"plasma_frequency_eV": 3.42, "rms_fermi_velocity_1e5_m_per_s": 5.77, "resistivity_times_mean_free_path_1e-16_ohm_m2": 24.9, "lowest_plasma_frequency_eV": 2.99, "highest_plasma_frequency_eV": 4.16, "resistivity_times_mean_free_path_along_best_axis_1e-16_ohm_m2": 18.6, "resistivity_times_mean_free_path_along_worst_axis_1e-16_ohm_m2": 30.1}, "ground_state": {"method": "r²SCAN", "program": "dft", "energy_above_hull_meV_per_atom": 48, "magnetic_order": "none"}, "notes_on_the_results": {"notes": ["The plasma frequency is 2.99 eV in the ab plane and 4.16 along c, with a root mean square of 3.42. On their own k-mesh, these sums have 0.31 states per eV and atom at the Fermi level.", "The resistivity times λ is 30.1 × 10⁻¹⁶ Ω m² in the ab plane and 18.6 along c, with a harmonic mean of 24.9."]}, "run_times": {"this_property": ["r²SCAN single point with band energies, 3 runs (5 atoms, 400 k-points): from 13 s (bands at 87 k-points) to 30 s (bands at 320 k-points) on 4 vCPUs (AMD EPYC), summing to 62 s.", "BoltzTraP2, band interpolation and Boltzmann transport, 2 runs (5 atoms, 4 bands): 4 s (87 irreducible k-points) and 5 s (180 irreducible k-points) on 4 vCPUs (AMD EPYC).", "Together these used 4.7 vCPU-minutes."]}}